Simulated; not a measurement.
{"formula": "Sr3P4", "space_group": "Fdd2", "property": "point defect", "of": {"defect": "Sr vacancy", "site": ["Sr", "16b", 0.0022, 0.1684, 0.5048]}, "method": {"name": "r²SCAN+rVV10 supercell at one k-point, searched from several starting structures in PBEsol, corrected for its size, and set against HSE06's band edges", "program": "VASP 6.6.1, with our DFT code for the band edges and the permittivity, and pydefect 0.10.1 for the correction", "known_error": "This sort of defect wasn't checked systematically, but donors' levels deeper than 0.1 eV were 0.4 eV from measured ones on average, and anion vacancies' 0.6 eV; formation energies were 0.5 eV off for Schottky and Frenkel pairs, nearly all in halides, and a like calculation of neutral oxygen vacancies was 0.8 eV off."}, "notes": ["Charges from +2 to −2 were calculated, in a supercell of 56 atoms whose images lie 11.7 Å apart. There, at one mean-value k-point, away from Γ, VASP relaxed 14 defect structures with PBEsol, and then, with r²SCAN+rVV10, the best at each charge that the defect held. A relaxation stops, often at its first step in the second functional, once it is predicted to gain under 4 meV more in the first or 8 meV in the second, and that gain is counted. One that runs out of steps may have up to 50 meV left. The size correction (after Kumagai and Oba) uses a static permittivity of 12.3 to 16.3 by axis. Of two sites it is on the one that is lowest at a charge of 0, by 0.09 eV in PBEsol. Its other charges were started only there, and on another site its levels may differ.", "Two or more of the vacancy's holes can bond the anions around it in many ways, and the search began from few of those. In our tests on cations' vacancies a wider one lowered some states by over 1 eV, and changed the stable charges of 25 of 38, mostly by adding a positive one low in the gap. So at the charges that hold that many holes the energy may be too high, and a stable charge or a level may be missing or wrong. Whether a charge more positive than −1 is stable isn't known, since that turns on an energy that this method can't give."], "caution": "Some of these results are doubtful; see the notes after them.", "values": {"host_band_gap_eV": 1.5, "stable_charges": null, "transition_levels": [{"charges": "-1/-2", "above_valence_band_eV": null, "below_conduction_band_eV": null}], "formation_energy_with_fermi_level_at_valence_band_top_eV": {"-1": null, "-2": 3.62}, "formation_energy_with_fermi_level_in_mid_gap_eV": 2.12, "growth_for_these_energies": {"favours_the_defect": "most", "chemical_potentials_from_elements_at_0_K_eV": {"Sr": -2.32}, "in_equilibrium_with": ["solid SrP₃ from the Materials Project"]}, "opposite_growth": {"chemical_potentials_from_elements_at_0_K_eV": {"Sr": -1.95}, "in_equilibrium_with": ["solid SrP from the Materials Project"], "adds_to_formation_energy_eV": 0.37}}, "structure": {"cell": {"a": 14.26, "b": 17.33, "c": 5.833}, "sites": [["Sr", "8a", 0, 0, 0], ["Sr", "16b", 0.0022, 0.1684, 0.5048], ["P", "16b", 0.0808, 0.4988, 1.002], ["P", "16b", 0.0915, 0.1726, 0.9948]], "relaxed_in": "r²SCAN+rVV10", "starting_structure": "a measured one from the Crystallography Open Database"}, "ground_state": {"method": "r²SCAN+rVV10", "program": "our DFT code", "energy_above_hull_meV_per_atom": 0, "magnetic_order": "none"}, "notes_on_the_results": {"notes": ["Aligned by the mean electrostatic potential, HSE06's valence-band top lies 0.24 eV below r²SCAN+rVV10's, and its conduction-band bottom 0.18 eV above r²SCAN+rVV10's, whose gap is 1.07 eV with the supercell's settings. Unless it is said below, a deep level stays put while those edges move, so its depth changes by that edge's shift.", "The level (−1/−2) isn't settled: at a charge of −1, its hole might trap itself in so polar a crystal, and no distortion that would trap it was calculated. Whatever that state's energy, the charges 0 and −2 cross 0.65 eV above the valence-band top and 0.85 eV below the conduction-band bottom.", "At a charge of 0, its 8 nearest P (at first 3.06 to 3.24 Å away) move by up to 0.2 Å outwards and 0.6 Å inwards. At a charge of −2, its 8 nearest P (at first 3.06 to 3.24 Å away) move about 0.05 Å outwards.", "These further numbers aren't settled. A state at a charge of +1 isn't counted, since a carrier is too loosely held for this method to be trusted on its energy. A state at a charge of −1 isn't counted, since a carrier might trap itself more deeply. If they are counted, then by r²SCAN+rVV10's own states, at +2, +1, 0, −1 and −2, (+1/0) lies 0.09 eV above the valence-band top, (0/−1) lies 0.53 eV above the valence-band top and (−1/−2) lies 0.73 eV below the conduction-band bottom. A carrier in a wide orbital is counted from its band edge there, and moves with it from r²SCAN to HSE06. The energy of so spread a hole depends on the cell. At its one k-point, the perfect crystal's highest filled level lies 0.05 eV below the valence-band top. The formation energy in mid-gap is then 2.11 eV, under the conditions of growth that favour the defect most.", "These numbers aren't settled, and are only for information. The charges that came out stable are 0 and −2. With the Fermi level at the valence-band top, the formation energy came out at 2.47 eV at a charge of +2, 2.33 eV at 0 and 3.37 eV or less at −1. A bound isn't a run's energy, but that of the next charge with a weakly bound carrier added. Counted from the valence-band top, the runs put the level (0/−2) at 0.65 eV.", "The remaining notes are on the crystal's structure and ground state.", "At its size, the gap in r²SCAN+rVV10 is typically 20 to 40% too narrow, by our tests, and can be under half the real one."]}, "run_times": {"this_property": ["Our DFT code, r²SCAN single point, 2 runs (14 atoms): 14 s (24 k-points) and 38 s (160 k-points) on 4 vCPUs (AMD EPYC).", "Our DFT code, r²SCAN single point with band energies (14 atoms, 24 k-points, bands at 45 k-points): 9 s on 16 vCPUs (AMD EPYC).", "Our DFT code, r²SCAN single point with band energies, 3 runs (14 atoms): from 17 s (24 k-points, bands at 15 k-points) to 23 s (24 k-points, bands at 26 k-points) on 4 vCPUs (AMD EPYC), summing to 60 s.", "Our DFT code, HSE06 single point with band energies (14 atoms, 75 k-points, bands at 4 k-points): 4.7 min on 16 vCPUs (AMD EPYC).", "Our DFT code, r²SCAN DFPT Γ-point phonons, permittivity and Born charges with their ground state (14 atoms, 81 k-points, further k-points of its own for the field's response): 76 s on 16 vCPUs (AMD EPYC).", "pydefect, finite-size charge corrections, 14 runs: 2 s each on 4 vCPUs, summing to 28 s.", "Its runs, timed or not, include those on the perfect crystal, and any on an element, but not those behind its hull of competing phases."]}}